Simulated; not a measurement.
{"formula": "CaCuN", "space_group": "C2/c", "property": "refractive index and optical absorption", "method": {"name": "r²SCAN by independent particles, moved to HSE06's gap, without excitons, local fields, phonons or spin–orbit coupling", "program": "dft", "known_error": "In our tests on 54 crystals with direct gaps over 1.2 eV, it missed the refractive index measured below the gap by 3% on average, while Abbe numbers were about a quarter too high, and absorption near the edge was often only half the measured."}, "notes": ["The onsets share the error of HSE06's gap. In our tests on 80 compounds of Cu or Ag, HSE06 missed the measured gap by 0.35 eV on average, and was usually too narrow.", "Coordinates of k are in the reciprocal axes of the conventional cell."], "caution": "Some of these results are doubtful; see the notes after them.", "values": {"refractive_index_at_long_wavelengths": 2.83, "electronic_permittivity": 8.0, "refractive_index_at_589_nm": 3.39, "refractive_index_at_589_nm_by_polarisation": {"at 44° from c": 3.24, "at 30° from a": 3.35, "along b": 3.58}, "birefringence_at_long_wavelengths": 0.462, "birefringence_at_589_nm": 0.336, "abbe_number": null, "onset_of_direct_absorption_at_1_per_μm_eV": 1.51, "onset_above_band_gap_eV": 0.0, "onset_of_direct_absorption_at_10_per_μm_eV": 2.05, "direct_absorption_at_589_nm_per_μm": 12, "efficiency_of_an_ideal_solar_cell_0.5_μm_thick_by_direct_absorption_percent": 31.6}, "structure": {"cell": {"a": 13.319, "b": 5.149, "c": 8.356, "beta": 104.31}, "sites": [["Ca", "4e", 0, 0.257, 0.25], ["Ca", "8f", 0.169, 0.2389, 0.6232], ["Cu", "4c", 0.25, 0.25, 0], ["Cu", "8f", 0.0676, 0.26, 0.9213], ["N", "4a", 0, 0, 0], ["N", "8f", 0.1634, 0.4973, 0.3735]], "relaxed_in": "r²SCAN", "starting_structure": "a guess, made by putting other elements into another crystal's structure, and relaxing or resizing it with learned potentials"}, "ground_state": {"method": "r²SCAN", "program": "dft", "energy_above_hull_meV_per_atom": 27, "magnetic_order": "none"}, "notes_on_the_results": {"notes": ["Every transition is moved up by 0.76 eV, which makes the least direct gap 1.51 eV, as in HSE06. That is also its band gap.", "The transition across r²SCAN's least direct gap, at the zone-boundary point k = (1, 0, 0), is allowed: its Kane energy 2|p|²/m is 1.80 eV, as a mean over polarisations.", "Some polarisation reaches 1 per μm at 1.51 eV, and at 2.06 eV all of them do, a spread of 0.56 eV. The first polarisation lies nearly perpendicular to the bc plane and the last at 5° from c, 89° apart.", "Up to 9 eV, the mean ε₂, smoothed by 0.1 eV, has a peak of 8.5 at 2.9 eV.", "Light of 589 nm lies above the direct gap, so the index there is the real part of a complex one, which we haven't tested and which can change fast with the wavelength. The mean index rises by 0.2093 from 656 to 486 nm, for an Abbe number of 11.4, which doesn't count, since the crystal absorbs at or near those wavelengths.", "Sunlight (AM1.5G) offers 28.8 mA/cm² above the band gap of 1.51 eV, of which a film 500 nm thick on a mirror, with no reflection at its front, absorbs 28.4. With only the radiative loss of a perfect absorber with that gap, a film's efficiency would be 31.6%. That is as uncertain as the absorption near the edge.", "The shift exceeds the gap that it corrects, so the strength of the absorption near the edge is uncertain.", "The remaining notes are on the crystal's structure and ground state.", "The crystal lies 27 meV per atom above another structure of this formula, one from Alexandria in space group P4_2/mmc.", "At its size, the gap in r²SCAN is typically 20 to 40% too narrow, by our tests, and can be under half the real one."]}, "run_times": {"this_property": ["HSE06 single point with band energies (18 atoms, 72 k-points, bands at 4 k-points): 46 s on 16 vCPUs (AMD EPYC).", "r²SCAN single point with independent-particle optics (18 atoms, 120 k-points, 60-point k-mesh for the optics, 190 bands, k·p interpolation between the k-points): 37 s on 16 vCPUs (AMD EPYC).", "r²SCAN single point with independent-particle optics (18 atoms, 120 k-points, 1 k-point for the optics, 54 empty bands): 23 s on 16 vCPUs (AMD EPYC).", "Together these used 28 vCPU-minutes."]}}